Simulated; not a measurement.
{"formula": "TlCuScCl6", "space_group": "C2", "property": "relaxed structure and formation energy", "method": {"name": "r²SCAN+rVV10", "program": "our DFT code"}, "notes": ["A learned potential took the relaxation's first steps, and DFT finished it. No distortion of lower symmetry was looked for, except any that an order of spins or orbitals brings, so the crystal may be unstable against one.", "The values with spin–orbit coupling rest on a further run, with no atom moved and the spins started along c. All the others leave it out. In our tests on six compounds, our DFT code and VASP differed by 0.01 eV per atom on average in the coupling's effect on the formation energy.", "The hull is built from a list of measured and predicted phases of these elements, in the same method. Most of those were relaxed by a learned potential and then loosely by DFT, which in a few left the potential's cell as it was.", "In our tests the cohesive energies of 22 transition metals missed by 0.4 eV per atom on average, and a compound carries its elements' errors in proportion.", "Without spin–orbit coupling, which lowers free atoms of Tl, Pb, Bi and Po, the cohesive energy is too high.", "A label such as Cl1 counts that element's sites, in the structure's order.", "Our list of phases has no other structure of this formula, so none was compared.", "r²SCAN binds monovalent Cu in halides too weakly against divalent Cu and the metal, by 0.3 to 0.5 eV for each Cu atom in our tests against measurement. So it makes the real CuCl, CuBr and CuI unstable, and halides with less Cu too stable.", "Its gap is called direct or indirect in the zone of the magnetic cell, which is twice as large as the crystal's primitive cell and folds its bands.", "Without a U, the gap in r²SCAN+rVV10 of a compound with moments on an open d shell can be several times too narrow.", "r²SCAN+rVV10 can choose the wrong magnetic order, or give one to a crystal that really has none."], "structure": {"cell": {"a": 6.733, "b": 10.603, "c": 6.831, "beta": 95.25}, "sites": [["Tl", "2a", 0, 0, 0], ["Cu", "2b", 0, 0.3143, 0.5], ["Sc", "2b", 0, 0.6589, 0.5], ["Cl", "4c", 0.1176, 0.4704, 0.7106], ["Cl", "4c", 0.1775, 0.7934, 0.7413], ["Cl", "4c", 0.1872, 0.1645, 0.6775]], "relaxed_in": "r²SCAN+rVV10", "before_relaxation": {"source": "a calculated one from the Alexandria database", "space_group": "C2", "cell": {"a": 6.922, "b": 10.773, "c": 7.085, "beta": 95.47}, "sites": [["Tl", "2a", 0, 0, 0], ["Cu", "2b", 0, 0.3208, 0.5], ["Sc", "2b", 0, 0.6656, 0.5], ["Cl", "4c", 0.1128, 0.4768, 0.7046], ["Cl", "4c", 0.1669, 0.7971, 0.7384], ["Cl", "4c", 0.1882, 0.1723, 0.6673]]}}, "values": {"formation_energy_eV_per_atom": -1.632, "energy_above_hull_meV_per_atom": 38, "cohesive_energy_eV_per_atom": 3.7, "band_gap_eV": 1.04, "gap_is_direct": false, "least_direct_gap_eV": 1.1, "density_g_per_cm3": 3.59, "volume_Å3_per_atom": 26.98, "magnetic_order": "antiferromagnetic", "kind_of_order_is_decided_in_this_method": true, "net_moment_μB_per_formula_unit": 0.0, "formation_energy_with_spin_orbit_eV_per_atom": -1.612, "band_gap_with_spin_orbit_eV": 1.02, "dimensions_of_bonding": 3, "is_polar": true, "nearest_neighbours_Å": {"Cu–Cl": 2.29, "Sc–Cl": 2.41, "Tl–Cl": 3.11}, "neighbours": {"Tl": "6 Cl (2 at 3.11, 2 at 3.12 and 2 at 3.16 Å) [TlCl₆ octahedron, angles 78 to 113°]", "Cu": "6 Cl (2 at 2.29, 2 at 2.30 and 2 at 2.85 Å) [CuCl₆ octahedron, uneven bonds, angles 81 to 100°]", "Sc": "6 Cl (2 at 2.41, 2 at 2.53 and 2 at 2.55 Å) [ScCl₆ octahedron, angles 77 to 108°]", "Cl1": "1 Cu at 2.29 Å, 1 Sc at 2.55 Å (Cu–Cl–Sc 98°) and 1 Tl at 3.11 Å", "Cl2": "1 Sc at 2.41 Å, 1 Cu at 2.85 Å and 1 Tl at 3.12 Å", "Cl3": "1 Cu at 2.30 Å, 1 Sc at 2.53 Å (Cu–Cl–Sc 102°) and 1 Tl at 3.16 Å"}, "shortest_distances_of_other_pairs_Å": {"Cu–Sc": 3.65}, "lowest_mixture_of_other_formulas": [{"formula": "Tl3ScCl6", "space_group": "P4_2/m", "share_of_atoms": 0.37, "formation_energy_eV_per_atom": -1.779, "structure_is_by_analogy": true}, {"formula": "CuCl2", "space_group": "C2/m", "share_of_atoms": 0.333, "formation_energy_eV_per_atom": -0.804, "structure_is_from": "the Materials Project"}, {"formula": "ScCl3", "space_group": "R-3", "share_of_atoms": 0.296, "formation_energy_eV_per_atom": -2.51, "structure_is_from": "the Materials Project"}], "energy_above_that_mixture_meV_per_atom": 38}, "notes_on_the_results": {"notes": ["Through its 6 Cl, Tl shares corners with 6 Cu and 6 Sc. Through its 6 Cl, Cu shares edges with 3 Sc, and corners with 6 Tl. Through its 6 Cl, Sc shares edges with 3 Cu, and corners with 6 Tl.", "The formation energy is relative to hcp Tl, fcc Cu, hcp Sc (ferromagnetic in r²SCAN+rVV10, unlike the real metal; the moments lower that metal by about 40 meV per Sc atom) and Cl₂ molecules."], "on_the_method": {"known_error": "On compounds with a large volume per atom in our tests, it missed measured formation enthalpies by 0.06 eV per atom and volumes by 1.7% on average. Its competing phases and elements may have used any of our builds. Put on one zero, their energies agreed within 0.13 meV per atom in nine of ten, but about one magnetic run in fifty ended in another state."}}, "run_times": {"relaxation_and_ground_state": ["The learned potential PET-MAD, first guess at the structure, which DFT may not use (9 atoms): 16 s on 4 vCPUs (Intel Xeon).", "Our DFT code, r²SCAN+rVV10 single point, 4 runs (9 atoms): from 12 s (45 k-points, spin-polarised) to 33 s (4×4×4 k-mesh, spin-polarised, light settings) on 4 vCPUs, summing to 97 s.", "Our DFT code, r²SCAN+rVV10 single point, 6 runs (spin-polarised): from 11 s (18 atoms, 32 k-points, light settings) to 25 s (9 atoms, 192 k-points) on 16 vCPUs (Intel Xeon), summing to 1.7 min.", "Our DFT code, r²SCAN+rVV10 relaxation, 5 runs (spin-polarised): from 13 s (9 atoms, 45 k-points, 8 steps) to 25 s (18 atoms, 96 k-points, 2 steps) on 16 vCPUs, summing to 90 s.", "Our DFT code, r²SCAN+rVV10 single point with band energies, 3 runs (18 atoms, spin-polarised): from 17 s (12 k-points, bands at 11 k-points) to 54 s (96 k-points, bands at 17 k-points) on 16 vCPUs, summing to 98 s.", "Our DFT code, r²SCAN+rVV10+SOC single point with band energies (18 atoms, 12 k-points, bands at 11 k-points): 35 s on 16 vCPUs (Intel Xeon).", "Together these used 95 vCPU-minutes."]}}